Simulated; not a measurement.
{"formula": "CoTh2Br2", "space_group": "C2/m", "property": "optical response and colour of a metal", "method": {"name": "r²SCAN+rVV10", "program": "dft", "known_error": "In our tests on 21 metals, its reflectance near 633 nm missed the measured one by 4 percentage points in the median, but by 19 to 28 in copper, TiN and AuAl₂, and in an earlier test by 38 in VN."}, "notes": ["The spectrum is that of independent particles, without local fields or spin–orbit coupling. The free electrons' damping isn't calculated, but taken as 0.1 eV. The transitions between bands are smeared by 0.1 eV, and their lifetimes, which would smooth peaks and dips, are left out.", "A reflectance is a flat surface's at normal incidence, and the colour is that of its mirror reflection in daylight. They and ε are means over polarisations. The film is free-standing and has that mean ε, and the sunlight is AM1.5G. The sphere is far smaller than the wavelength, and a value for a range is a mean over photon energy. The dip is the lowest clear local minimum from 390 to 750 nm, and its place is only rough.", "Local fields would change ε most for light polarised perpendicular to its layers.", "The lowest plasmon is taken as the first energy at which ε₁ rises through zero with an ε₂ under 2, or under 5 if that zero is sharp. The strongest peak of energy loss can lie far higher."], "caution": "The crystal's structure or ground state is in some doubt; see the notes after the results.", "structure": {"cell": {"a": 7.245, "b": 3.844, "c": 11.332, "beta": 115.4}, "sites": [["Co", "2a", 0, 0, 0], ["Th", "4i", 0.2523, 0, 0.8549], ["Br", "4i", 0.5589, 0, 0.3498]], "relaxed_in": "r²SCAN+rVV10", "starting_structure": "a calculated one from the Alexandria database"}, "values": {"unscreened_plasma_energy_of_free_electrons_eV": 2.37, "least_unscreened_plasma_energy_over_polarisations_eV": 0.22, "polarisation_of_plasmon_and_onset": "in the direction in which the crystal conducts best", "lowest_plasmon_eV": 1.76, "interband_onset_eV": null, "width_of_clear_window_above_plasmon_eV": 0.0, "reflectance_percent": {"450 nm": 33, "550 nm": 34, "633 nm": 29, "650 nm": 28}, "permittivity_at_633_nm": {"ε1": 9.8, "ε2": 5.0}, "dip_in_reflectance": {"wavelength_nm": 670, "reflectance_percent": 26}, "interband_ε2": {"0.5 eV": 7.6, "0.75 eV": 13, "1 eV": 10, "1.25 eV": 6.1, "1.5 eV": 6.9, "2 eV": 5.8, "3 eV": 8.2, "5 eV": 5.3}, "colour_CIELAB": {"L*": 64, "a*": -1, "b*": 0, "C*": 1}, "sunlight_absorbed_by_an_opaque_piece_percent": 65, "daylight_through_a_10_nm_film_percent": 45, "width_of_hyperbolic_range_eV": 0.14, "absorption_of_a_small_sphere_in_water_um2_per_um3": {"400 to 700 nm": 13, "700 to 1350 nm": 7.7}, "mean_interband_ε2_from_800_to_2500_nm": 9.1}, "ground_state": {"method": "r²SCAN+rVV10", "program": "dft", "energy_above_hull_meV_per_atom": 0, "magnetic_order": "none"}, "notes_on_the_results": {"notes": ["The free electrons' plasma energy is 2.37 eV (2.9 along b, 2.9 along a and 0.2 perpendicular to the ab plane). The plasmon is given for light polarised in the direction in which the crystal conducts best. That polarisation's ε₁ first rises through zero at 0.54 eV, but with an ε₂ of 18 that is too damped to count as a plasmon. The lowest zero that is sharp, or has little loss, is the plasmon at 1.76 eV.", "Up to 8 eV, the mean ε₂ of the transitions between bands has local peaks of 13 at 0.8 eV, 9.3 at 2.2 eV, 9.0 at 4.4 eV and 8.2 at 6.1 eV. For light polarised in the direction in which the crystal conducts best, the ε₂ of the transitions between bands is already over 1 at 0.3 eV, the lowest energy that is looked at, so no onset is given. It is over 1 at the plasmon, so no clear window, in which it would stay under 1, opens there.", "At 633 nm, by axis, ε is 5.9 + 4.8i along b, 7.2 + 4.4i at 5° from a and 16 + 5.9i nearly perpendicular to the ab plane. Depending on the polarisation, the reflectance runs from 25 to 38%, a contrast of 13 points.", "Between 0.5 and 5 eV, a small sphere of it in water absorbs with its most prominent peak at 4.92 eV, where its cross-section for each volume is 48 μm² per μm³ and ε is 1.1 + 5.4i for the polarisation that absorbs most. The sphere's plasmon needs ε₁ near −3.5 and a small ε₂.", "From 0.3 eV, the lowest energy that is looked at, to 0.44 eV the crystal is hyperbolic: ε₁ is negative for one polarisation and positive for another, and in both larger in size than ε₂. The loss matters least at 0.30 eV, where ε is −61 + 29i along a and 9.4 + 0.21i perpendicular to the ab plane. Its upper end is set by the negative ε₁, and just beyond it ε is −16 + 17i along a.", "The remaining notes are on the crystal's structure and ground state.", "The crystal's relaxation moved far from the starting structure."]}, "run_times": {"this_property": ["r²SCAN+rVV10 single point with independent-particle optics (5 atoms, 405 k-points, 97 bands, k·p interpolation between the k-points): 2.5 min on 4 vCPUs (Intel Xeon)."]}}